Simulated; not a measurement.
{"series": "Exchange of hydroxide, oxide or water for H₃PO₄, to give Ge(IV) with n × phosphate, at a net charge of −2", "what_changes": "the number of ligands, n", "about": "These values are gathered from the members' own records, and the series may have further members that aren't given here. A pair of members is compared in the methods that have both. The methods disagree on it if two put it in opposite orders, each by more than any stated margin, and it's otherwise too close to tell if one is within that margin. Signs are counted likewise. A percentage is null where the mean size is within the margin. Agreement between methods doesn't show that they're right.", "quantities": [{"quantity": "log₁₀ K of exchange, with 12 outer waters", "methods_and_checks": ["Single points in def2-TZVPD and SMD water, with any CCSD(T) in a local approximation (DLPNO) and near its basis limit, on B3LYP-D4's structures and vibrations of the lowest forms that a learned potential proposed, at 25 °C. Any CCSD(T) has ωB97M-V's outer waters. All methods share their arrangements, which scatter by about 6 kJ/mol a solute, so small differences between members may be chance. We found too few measured constants of this sort to check it. As a rough guide, this is the check of our binding constants. Against 553 binding constants that were measured, or follow from measured constants, ωB97M-V's values with 12 outer waters were 2.5 powers of ten off on average (50% of their mean size), with a mean error of +1.8."], "members": [{"member": "n = 1", "note": "[Ge(OH)₆]²⁻ + H₃PO₄ ⇌ [Ge(HPO₄)(OH)₄]²⁻ + 2 H₂O.", "ωB97M-V": 9.4, "PBE0-D3(BJ)": 9.2, "r²SCAN-D4": 5.3, "CCSD(T)": 12.9}, {"member": "n = 2", "note": "[Ge(HPO₄)(OH)₄]²⁻ + H₃PO₄ ⇌ [Ge(HPO₄)(H₂PO₄)(OH)₃(H₂O)]²⁻.", "ωB97M-V": 6.3, "PBE0-D3(BJ)": 4.1, "r²SCAN-D4": 5.3}], "agreement": {"margin": 0.5, "all methods": {"on_each_member's_sign": {"agree": 2, "disagree": 0}, "on_each_pair's_order": {"agree": 0, "disagree": 0, "too_close_to_tell": 1}}, "PBE0-D3(BJ) against ωB97M-V": {"on_each_member's_sign": {"agree": 2, "disagree": 0}, "on_each_pair's_order": {"agree": 1, "disagree": 0}, "mean_difference": -1.2, "mean_absolute_difference_as_percent_of_the_mean_size": 15.3, "mean_absolute_difference_in_changes_between_members_as_percent_of_their_mean_size": 64.5}, "r²SCAN-D4 against ωB97M-V": {"on_each_member's_sign": {"agree": 2, "disagree": 0}, "on_each_pair's_order": {"agree": 0, "disagree": 0, "too_close_to_tell": 1}, "mean_difference": -2.55, "mean_absolute_difference_as_percent_of_the_mean_size": 32.5, "mean_absolute_difference_in_changes_between_members_as_percent_of_their_mean_size": 100.0}}}, {"quantity": "log₁₀ K of exchange, with no outer waters", "methods_and_checks": ["Single points in def2-TZVPD and SMD water, with any CCSD(T) in a local approximation (DLPNO) and near its basis limit, on B3LYP-D4's structures and vibrations of the lowest forms that a learned potential proposed, at 25 °C. Each species' form was chosen by ωB97M-V, allowing for outer waters, and so needn't be its lowest without them, or in another method. We found too few measured constants of this sort to check it. As a rough guide, this is the check of our binding constants. Against 553 binding constants that were measured, or follow from measured constants, ωB97M-V's values with no outer waters were 9.3 powers of ten off on average (185% of their mean size), with a mean error of +9.3."], "members": [{"member": "n = 1", "note": "[Ge(OH)₆]²⁻ + H₃PO₄ ⇌ [Ge(HPO₄)(OH)₄]²⁻ + 2 H₂O.", "ωB97M-V": 23.2, "PBE0-D3(BJ)": 24.6, "r²SCAN-D4": 22.8, "LC-ωPBE-D3(BJ)": 25.0, "CCSD(T)": 26.6}, {"member": "n = 2", "note": "[Ge(HPO₄)(OH)₄]²⁻ + H₃PO₄ ⇌ [Ge(HPO₄)(H₂PO₄)(OH)₃(H₂O)]²⁻.", "ωB97M-V": 6.8, "PBE0-D3(BJ)": 7.6, "r²SCAN-D4": 8.6, "LC-ωPBE-D3(BJ)": 7.1}], "agreement": {"margin": 0.5, "all methods": {"on_each_member's_sign": {"agree": 2, "disagree": 0}, "on_each_pair's_order": {"agree": 1, "disagree": 0}}, "PBE0-D3(BJ) against ωB97M-V": {"on_each_member's_sign": {"agree": 2, "disagree": 0}, "on_each_pair's_order": {"agree": 1, "disagree": 0}, "mean_difference": 1.1, "mean_absolute_difference_as_percent_of_the_mean_size": 7.3, "mean_absolute_difference_in_changes_between_members_as_percent_of_their_mean_size": 3.7}, "r²SCAN-D4 against ωB97M-V": {"on_each_member's_sign": {"agree": 2, "disagree": 0}, "on_each_pair's_order": {"agree": 1, "disagree": 0}, "mean_difference": 0.7, "mean_absolute_difference_as_percent_of_the_mean_size": 7.3, "mean_absolute_difference_in_changes_between_members_as_percent_of_their_mean_size": 13.4}, "LC-ωPBE-D3(BJ) against ωB97M-V": {"on_each_member's_sign": {"agree": 2, "disagree": 0}, "on_each_pair's_order": {"agree": 1, "disagree": 0}, "mean_difference": 1.05, "mean_absolute_difference_as_percent_of_the_mean_size": 7.0, "mean_absolute_difference_in_changes_between_members_as_percent_of_their_mean_size": 9.1}}}, {"quantity": "the product's shortest bond from the centre to that ligand, in Å", "methods_and_checks": ["B3LYP-D4 in C-PCM water, with no outer waters. Each species' form was chosen by ωB97M-V, allowing for outer waters, and so needn't be its lowest without them, or in another method."], "members": [{"member": "n = 1", "note": "In [Ge(HPO₄)(OH)₄]²⁻.", "B3LYP-D4": 1.953}, {"member": "n = 2", "note": "In [Ge(HPO₄)(H₂PO₄)(OH)₃(H₂O)]²⁻.", "B3LYP-D4": 1.918}]}]}